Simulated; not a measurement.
{"formula": "TbCoO3", "space_group": "Pnma", "property": "effective masses", "method": {"name": "r²SCAN+U without spin–orbit coupling or phonons, as the bare bands' conductivity masses, averaged over each edge's carriers at 300 K", "program": "Our DFT code and BoltzTraP2 26.3.1"}, "notes": ["A carrier's mass is the harmonic mean over directions.", "The distance to the next band is the least at one k-point, among the states within 0.1 eV of the edge.", "Real 4f levels, which are left out, can lie within the gap, and then take the place of a band edge.", "Coordinates of k are in the reciprocal axes of the conventional cell.", "The remaining notes are on the crystal's structure and ground state.", "Tb is calculated as trivalent, with its 4f electrons held in the core, so their moment and levels are left out. Its PAW file is pslibrary's, regenerated with an added f projector that was set by agreement with VASP.", "Tb's filled 4f level can really lie above the anions' bands, and narrow the gap greatly.", "In a compound of low-spin Fe, Co or Ni without moments, the gap in r²SCAN+U can be too wide as well as too narrow."], "caution": "Some of these results are doubtful; see the notes after them.", "values": {"electron_mass_mₑ": 1.3, "electron_masses_by_direction_mₑ": {"along c": 0.92, "along a": 0.94, "along b": 6.8}, "electron_density_of_states_mass_mₑ": 3.0, "effective_density_of_conduction_states_at_300_K_per_cm3": 1.3e+20, "conduction_bottom_at": "Γ", "distance_to_the_next_conduction_band_eV": 0.0, "hole_mass_mₑ": 6.2, "hole_masses_by_direction_mₑ": {"along b": 4.9, "along a": 5.6, "along c": 9.6}, "hole_density_of_states_mass_mₑ": 18, "effective_density_of_valence_states_at_300_K_per_cm3": 2e+21, "valence_top_at": "near k = (0.03, 0.21, 0.19)", "distance_to_the_next_valence_band_eV": 0.0}, "structure": {"cell": {"a": 5.398, "b": 7.393, "c": 5.161}, "sites": [["Tb", "4c", 0.0655, 0.25, 0.4832], ["Co", "4a", 0, 0, 0], ["O", "4c", 0.4773, 0.25, 0.5923], ["O", "8d", 0.202, 0.5472, 0.6979]], "relaxed_in": "r²SCAN+U (U = 2.3 eV on Co)", "starting_structure": "a measured one from the Crystallography Open Database"}, "ground_state": {"method": "r²SCAN+U", "program": "our DFT code", "energy_above_hull_meV_per_atom": 0, "magnetic_order_without_4f_moments": "none"}, "notes_on_the_results": {"notes": ["The remaining notes are on the crystal's structure and ground state.", "Learned potentials relaxed some other structures of this formula and put them higher, and DFT didn't calculate them, so one may still be lower."], "on_the_method": {"known_error": "We have no test on bands as narrow as its holes', whose masses depend strongly on the functional and the U, and whose real carriers often hop as small polarons."}}, "run_times": {"this_property": ["Our DFT code, r²SCAN+U single point with band energies, 6 runs (20 atoms, 200 k-points): from 12 s (bands at 54 k-points) to 28 s (bands at 280 k-points) on 16 vCPUs (AMD EPYC), summing to 2.0 min.", "Our DFT code, r²SCAN+U single point with band energies (20 atoms, 200 k-points, bands at 1 k-point): 23 s on 4 vCPUs (AMD EPYC).", "BoltzTraP2, band interpolation and Boltzmann transport (20 atoms, 11 bands, 609 irreducible k-points): 31 s on 4 vCPUs (AMD EPYC).", "Together these used 36 vCPU-minutes."]}}